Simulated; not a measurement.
{"title": "On Cu(111) with an adatom, one Cu atom takes 1 acac", "sort": "ligands on a metal's adatom", "process": "A model of a step in thermal atomic layer etching. Materials and reagents are varied systematically, so this pair needn't be a known or workable etch.", "surface": "Cu(111) with an adatom. The reacting atom is the added Cu. It starts with 3 Cu as neighbours.", "notation": "Each energy is that of its equation's right side less the left, so it's negative where energy is released. What isn't in square brackets is a gas. acac is acetylacetonate.", "series": [{"series": "On metals with an adatom, a metal atom takes 1 acac", "what_changes": "the surface", "here": "Cu(111) with an adatom"}, {"series": "On a face-centred cubic metal's (111) face with an adatom, a metal atom takes 1 acac", "what_changes": "the metal", "here": "Cu"}, {"series": "On Cu(111) with an adatom, one Cu atom takes 1 of an anionic ligand", "what_changes": "the ligand", "here": "acac"}, {"series": "On Cu(111) with an adatom, one Cu atom takes one acac after another", "what_changes": "their number", "here": 1}], "method": {"slab": "The slab was cut from the crystal at r²SCAN+rVV10's lattice, with 3 atomic layers, of which the lowest is held at the bulk's places. One further atom sits where the crystal would go on. For this record DFT relaxed all but the 25 held atoms of the slab's 76 (Cu₇₆), in a periodic cell of 12.59 by 12.59 Å at 60° (1.37 nm²) that is 25 Å high.", "dft": "Plane-wave PAW DFT in our DFT code, with a cutoff of 570 eV (around which the plane waves fade out), a 3×3 mesh of k-points centred on Γ, Gaussian smearing of 0.1 eV and a dipole correction. Each gas is one molecule in a box, at the same cutoff. Structures were converged on r²SCAN+rVV10's own forces, to 0.03 eV/Å unless a doubt says otherwise, by our optimiser, in which a learned potential only chooses the next point. Each energy is then a single point with a search for lower electronic states, magnetic ones included. The values in rev-vdW-DF2 and RPBE are such single points on r²SCAN+rVV10's structures, and not those methods' own minima or saddles. RPBE has no dispersion term, so can put a state that dispersion binds, as it does a large adsorbed molecule, far too high.", "search": "Each changed surface was searched with the potential PET-MAD-S 1.6, learned from r²SCAN without spin, with D3(BJ) added, in 144 relaxations from random starts, short hot dynamics and ligands placed anew. The lowest forms were then annealed and ranked again by a second learned potential, for further starts. Only forms in which every ligand is whole and bonded to the reacting atom, and no other metal atom has moved by over 1.6 Å, were counted. Each ligand also had to be no more than 0.3 Å further from the adatom than from the terrace. Molecules' shapes and spins were searched with the learned potential OrbMol-v2. DFT relaxed the lowest one or few of each, and its own lowest is given. A lower form may exist.", "crystal": "The bulk crystal is Cu in the space group Fm-3m, relaxed in r²SCAN+rVV10, with a 22×22×22 mesh of k-points."}, "known_errors": ["This sort of step hasn't been checked against measurements on surfaces.", "A search with twice the effort and another seed led DFT to a form of one of the changed surfaces over 0.1 eV lower in 11 of 46 repeated cases (by up to 1.33 eV). Those repeats were made without any deeper search. On halides, slabs with 1.5 to 2.1 times the atoms changed 12 cases' energies by 0.076 eV on average (2.1% of their mean size), and by at most 0.22. VASP, on the same structures and where it found the same total moments, changed 26 cases' energies by 0.035 eV on average (1.3% of their mean size), and by at most 0.18. A finer k-mesh changed 24 cases' energies by 0.007 eV on average (0.2% of their mean size), and by at most 0.08.", "Molecules and crystals passed our check of the changes between like cases, against measured or tabulated enthalpies, which include the vibrations that these energies lack. r²SCAN+rVV10's mean errors, with their shares of the enthalpies' mean size, were 0.17 eV (5%) for 19 sublimations of halides, 0.10 eV (9%) for 13 gaseous dimers and adducts, 0.31 eV (33%) for 9 gas reactions that each exchange two to four F for Cl (half of it from InF₃ alone) and 0.33 eV (35%) for 4 reactions that form gaseous acetylacetonates. In the first two groups its values mostly lie above the enthalpies. On r²SCAN+rVV10's structures the four shares were 4, 8, 50 and 52% in HSE06-D3(BJ); 11, 10, 39 and 46% in rev-vdW-DF2; 43, 42, 41 and 53% in RPBE; 4, 5, 35 and 24% in ωB97M-V.", "Energies are electronic ones, extrapolated to no smearing, with no zero-point, thermal or entropy terms and no spin–orbit coupling. They hold for this slab and coverage, and the slab's size wasn't varied for this case.", "These are differences between minima. No barrier was calculated, nor any decomposition of the ligands, and each gas is the one written molecule, though some would condense or form larger ones."], "values": [{"quantity": "energy to take up the last ligand from its acid", "definition": "[the starting surface] + Hacac → [the surface with 1 acac on its Cu atom] + 0.5 H₂", "eV": {"r²SCAN+rVV10": -1.2, "rev-vdW-DF2": -0.8, "RPBE": 0.03}, "agreement": "The 2 methods with dispersion agree on the sign, and span 0.40 eV, or 33% of r²SCAN+rVV10's value."}, {"quantity": "energy for the atom to leave with its ligands", "definition": "[the surface with 1 acac on its Cu atom] → [the surface without its Cu atom] + Cu(acac)", "eV": {"r²SCAN+rVV10": 2.76, "rev-vdW-DF2": 2.21, "RPBE": 1.19}, "agreement": "The 2 methods with dispersion agree on the sign, and span 0.55 eV, or 20% of r²SCAN+rVV10's value. RPBE, without dispersion, has the same sign as r²SCAN+rVV10."}, {"quantity": "energy of the whole removal from this site", "definition": "[the starting surface] + Hacac → [the surface without its Cu atom] + Cu(acac) + 0.5 H₂", "eV": {"r²SCAN+rVV10": 1.56, "rev-vdW-DF2": 1.41, "RPBE": 1.21}, "agreement": "The 2 methods with dispersion agree on the sign, and span 0.15 eV, or 10% of r²SCAN+rVV10's value. RPBE, without dispersion, has the same sign as r²SCAN+rVV10."}, {"quantity": "energy of the whole removal from the bulk crystal", "definition": "[one Cu atom's share of the bulk crystal] + Hacac → Cu(acac) + 0.5 H₂", "eV": {"r²SCAN+rVV10": 2.53, "rev-vdW-DF2": 2.24, "RPBE": 1.93}, "agreement": "The 2 methods with dispersion agree on the sign, and span 0.29 eV, or 11% of r²SCAN+rVV10's value. RPBE, without dispersion, has the same sign as r²SCAN+rVV10."}], "states": {"about": "All of these are r²SCAN+rVV10's, unless a key names another method. An atom's number is its place in the cell, and a bonded neighbour is any atom within about 1.3 times the sum of the covalent radii. Where a molecule has no bound empty level, its LUMO is a state of its box. A d band's centre is taken from 10 eV below the Fermi level to 5 eV above. The dipole is the whole cell's, and is positive where its positive end is on top. Numbers differ from state to state. Positions are those of the reacting atom, its ligands and their bonded neighbours, or of the atoms around a vacancy, with the vacuum along +z.", "each": [{"state": "the starting surface", "formula": "Cu₇₆", "bonded_neighbours_Å": {"Cu76": "Cu64 2.35, Cu68 2.35, Cu63 2.36"}, "bonds_that_tie_it_to_the_surface_Å": {"Cu76": [2.35, 2.35, 2.36]}, "bader_charges_e": {"Cu76": 0.03}, "work_function_eV": 4.63, "d_band_centres_from_the_fermi_level_eV": {"Cu76": -1.97}, "dipole_e_Å": 0.21, "positions_Å": "Cu63 7.53 4.35 10.07; Cu64 10.09 4.35 10.07; Cu68 8.81 6.57 10.07; Cu76 8.82 5.09 11.90"}, {"state": "the surface with 1 acac on its Cu atom", "formula": "Cu₇₆C₅H₇O₂", "other_starts_relaxed_by_dft_lie_higher_by_eV": [0.0, 0.0, 0.08], "bonded_neighbours_Å": {"Cu76": "O83 1.90, O77 2.08, Cu63 2.37, Cu68 2.37, Cu64 2.45"}, "bonds_that_tie_it_to_the_surface_Å": {"Cu76": [2.37, 2.37, 2.45]}, "ligands'_bonds_to_metal_atoms_Å": ["acac: O77–Cu67 2.06, O77–Cu76 2.08, O83–Cu76 1.90"], "rise_from_its_starting_place_Å": 0.01, "bader_charges_e": {"Cu76": 0.48, "O77": -1.22, "O83": -1.21, "sum over the ligands": -0.68}, "work_function_eV": 4.15, "d_band_centres_from_the_fermi_level_eV": {"Cu76": -1.94}, "dipole_e_Å": 0.51, "positions_Å": "Cu63 7.54 4.31 10.00; Cu64 10.06 4.36 10.13; Cu67 6.29 6.54 10.23; Cu68 8.85 6.57 10.00; Cu76 8.60 5.20 11.91; O77 6.83 6.24 12.20; C78 6.36 6.54 13.37; C79 5.08 7.30 13.39; C80 6.99 6.18 14.56; C81 8.20 5.47 14.71; C82 8.70 5.20 16.10; O83 8.94 5.03 13.78; H84 5.21 8.24 12.84; H85 4.31 6.73 12.85; H86 4.73 7.52 14.40; H87 6.49 6.49 15.47; H88 8.81 4.12 16.23; H89 9.69 5.64 16.22; H90 8.03 5.59 16.87"}, {"state": "Hacac", "formula": "C₅H₈O₂", "bonded_neighbours_Å": {"H1": "O8 1.03"}, "bader_charges_e": {"H1": 0.65, "O8": -1.2}}, {"state": "H₂", "formula": "H₂", "bonded_neighbours_Å": {"H1": "H2 0.74"}, "bader_charges_e": {"H1": 0.0, "H2": 0.0}}, {"state": "the surface without its Cu atom", "formula": "Cu₇₅", "work_function_eV": 4.79, "dipole_e_Å": 0.0}, {"state": "Cu(acac)", "formula": "CuC₅H₇O₂", "bonded_neighbours_Å": {"Cu1": "O2 1.84, O8 1.84"}, "bader_charges_e": {"Cu1": 0.69, "O2": -1.18, "O8": -1.18}, "homo_lumo_gap_eV": {"r²SCAN+rVV10": 2.35}, "positions_Å": "Cu1 10.76 9.90 7.65; O2 10.63 8.45 8.77; C3 9.37 8.28 8.98; C4 9.05 7.13 9.89; C5 8.30 9.05 8.46; C6 8.26 10.17 7.60; C7 6.92 10.75 7.24; O8 9.26 10.78 7.06; H9 9.55 7.28 10.85; H10 9.45 6.21 9.46; H11 7.98 7.01 10.06; H12 7.33 8.71 8.78; H13 6.81 10.76 6.16; H14 6.89 11.79 7.57; H15 6.09 10.20 7.68"}]}, "run_times": ["r²SCAN+rVV10 relaxation in our DFT code, with the learned potential PET-MAD choosing the steps, 6 runs (75 to 90 atoms): 190 to 574 s each on 16 vCPUs (AMD EPYC).", "r²SCAN+rVV10 single point in our DFT code, with a search for lower electronic states, 6 runs (75 to 90 atoms): 855 to 1,404 s each on 16 vCPUs (AMD EPYC, Intel Xeon).", "rev-vdW-DF2 single point in our DFT code, with a search for lower electronic states, 3 runs (75 to 90 atoms): 453 to 597 s each on 16 vCPUs (AMD EPYC, Intel Xeon).", "RPBE single point in our DFT code, with a search for lower electronic states, 3 runs (75 to 90 atoms): 317 to 432 s each on 16 vCPUs (AMD EPYC, Intel Xeon).", "search for low forms with the learned potential PET-MAD and D3(BJ), 2 runs (75 to 90 atoms): 956 to 1,142 s each on 16 vCPUs (AMD EPYC, Intel Xeon).", "anneals by molecular dynamics, and relaxations with a learned potential, and not DFT, 2 runs (75 to 90 atoms): 102 to 125 s each on one shared H100.", "search for a molecule's low forms with the learned potential OrbMol-v2, 3 runs (2 to 15 atoms): 16 to 105 s each on 8 vCPUs (AMD EPYC).", "r²SCAN+rVV10 relaxation of a molecule in our DFT code, with the learned potential OrbMol-v2 choosing the steps, 3 runs (2 to 15 atoms): 10 to 33 s each on 16 vCPUs (AMD EPYC).", "r²SCAN+rVV10 single point of a molecule in our DFT code, with a search for lower electronic states, 3 runs (2 to 15 atoms): 37 to 86 s each on 8 vCPUs (AMD EPYC).", "rev-vdW-DF2 single point of a molecule in our DFT code, with a search for lower electronic states, 3 runs (2 to 15 atoms): 16 to 38 s each on 8 vCPUs (AMD EPYC).", "RPBE single point of a molecule in our DFT code, with a search for lower electronic states, 3 runs (2 to 15 atoms): 8 to 23 s each on 8 vCPUs (AMD EPYC).", "r²SCAN+rVV10 single point of the bulk crystal in our DFT code, with a search for lower electronic states (1 atoms): 5 s on 16 vCPUs (AMD EPYC).", "rev-vdW-DF2 single point of the bulk crystal in our DFT code, with a search for lower electronic states (1 atoms): 6 s on 16 vCPUs (AMD EPYC).", "RPBE single point of the bulk crystal in our DFT code, with a search for lower electronic states (1 atoms): 5 s on 16 vCPUs (AMD EPYC)."]}